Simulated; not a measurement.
{"formula": "Fe2Co2Al", "space_group": "R-3m", "property": "electric field gradients and quadrupole couplings", "method": {"name": "r²SCAN", "program": "dft", "known_error": "In our tests on 74 crystals, none a known magnet or with a U, 83 quadrupole couplings lay typically 10% from the measured ones, but small ones can be far off, and in four salts with nearly degenerate d orbitals Fe's Mössbauer splittings were mostly 1.6 to 3 times too large."}, "notes": ["The gradients are for atoms at rest. Vzz is the tensor's principal value of largest size. A coupling is the size of eQVzz/h, for the isotope's tabulated quadrupole moment Q (Stone, IAEA, INDC(NDS)-0833, 2021).", "The gradients are those of the magnetic state, whose order, uneven filling of the orbitals or slight distortion can give a site a gradient or an asymmetry that the structure's symmetry forbids. Where it makes a site's atoms differ, the largest is given. An NQR line leaves out the hyperfine field of that order, which would split it.", "The remaining notes are on the crystal's structure and ground state.", "r²SCAN puts the magnetic metals Cr, Fe and Co too low in energy beside many of their compounds, so one that has been made can seem unstable, most of all where that element is among its competing phases.", "r²SCAN can give a metal moments that are too large, or that the real one lacks, and can choose the wrong order."], "caution": "Some of these results are doubtful; see the notes after them.", "values": {"sites": {"Fe": {"Vzz_1e21_V_per_m2": 1.72, "asymmetry": 0.0}, "Co": {"Vzz_1e21_V_per_m2": 0.69, "asymmetry": 0.0, "isotope": "59Co", "quadrupole_coupling_size_MHz": 7.04, "highest_NQR_line_MHz": 1.51}, "Al": {"Vzz_1e21_V_per_m2": 0.5, "asymmetry": 0.0, "Vzz_axis": "along c (towards a neighbouring Fe)", "isotope": "27Al", "quadrupole_coupling_size_MHz": 1.76, "highest_NQR_line_MHz": 0.529}}}, "structure": {"cell": {"a": 4.01, "c": 12.512}, "sites": [["Fe", "6c", 0, 0, 0.2072], ["Co", "6c", 0, 0, 0.4031], ["Al", "3a", 0, 0, 0]], "relaxed_in": "r²SCAN", "starting_structure": "a calculated one from the Alexandria database"}, "ground_state": {"method": "r²SCAN", "program": "dft", "energy_above_hull_meV_per_atom": 40, "magnetic_order": "ferromagnetic"}, "notes_on_the_results": {"notes": ["By Löwdin's projections, Al's p orbital along the axis of Vzz holds 0.97 electrons, and the two across it 0.97 each on average. These counts move charge from anions to cations, so they compare only between sites with like neighbours, and to about 0.03 electron. In our tests an imbalance of under 0.2 electron followed the gradient poorly.", "At Fe and Co, a coarser mesh of k-points may change the gradient by up to a quarter, or by 0.04 × 10²¹ V/m² where it is small."]}, "run_times": {"this_property": ["r²SCAN single point with electric field gradients, 2 runs (5 atoms, spin-polarised): 23 s (6,400 k-points) and 26 s (3,584 k-points) on 16 vCPUs (AMD EPYC).", "r²SCAN single point (5 atoms, 1,600 k-points, spin-polarised): 41 s on 4 vCPUs (AMD EPYC).", "Together these used 16 vCPU-minutes."]}}